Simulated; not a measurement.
{"formula": "SrLaAuTe2Se", "space_group": "Cmcm", "property": "electric field gradients and quadrupole couplings", "method": {"name": "r²SCAN+rVV10", "program": "dft", "known_error": "These runs use's own PAW data, which differ from the ground state's."}, "notes": ["The gradients are for atoms at rest. Vzz is the tensor's principal value of largest size. A coupling is the size of eQVzz/h, for the isotope's tabulated quadrupole moment Q (Stone, IAEA, INDC(NDS)-0833, 2021).", "Spin–orbit coupling is left out, which can move the gradients at and beside Au and Te. In our tests it moved some heavy elements' by next to nothing, and Bi's in Bi₂Se₃ by over half.", "The remaining notes are on the crystal's structure and ground state.", "Without spin–orbit coupling, a narrow gap in r²SCAN+rVV10 of a compound of Sb, Te, Hg or Tl can be too wide as well as too narrow.", "With spin–orbit coupling a gap in r²SCAN+rVV10 is usually too narrow, so it needn't be nearer the real one than the gap without."], "caution": "Some of these results are doubtful; see the notes after them.", "structure": {"cell": {"a": 4.422, "b": 14.616, "c": 11.108}, "sites": [["Sr", "4c", 0, 0.2649, 0.25], ["La", "4a", 0, 0, 0], ["Au", "4c", 0, 0.5269, 0.25], ["Te", "8f", 0, 0.3476, 0.5652], ["Se", "4c", 0, 0.9178, 0.25]], "relaxed_in": "r²SCAN+rVV10", "starting_structure": "a calculated one from the Open Quantum Materials Database"}, "values": {"sites": {"Sr": {"Vzz_1e21_V_per_m2": -2.17, "asymmetry": 0.18, "isotope": "87Sr", "quadrupole_coupling_size_MHz": 16.0, "highest_NQR_line_MHz": 2.67}, "La": {"Vzz_1e21_V_per_m2": -3.58, "asymmetry": 0.22, "isotope": "139La", "quadrupole_coupling_size_MHz": 17.8, "highest_NQR_line_MHz": 3.8}, "Au": {"Vzz_1e21_V_per_m2": -8.94, "asymmetry": 0.56, "Vzz_axis": "along c", "isotope": "197Au", "quadrupole_coupling_size_MHz": 118, "highest_NQR_line_MHz": 62.1}, "Te": {"Vzz_1e21_V_per_m2": 28.8, "asymmetry": 0.07}, "Se": {"Vzz_1e21_V_per_m2": -16.2, "asymmetry": 0.91}}}, "ground_state": {"method": "r²SCAN+rVV10", "program": "dft", "energy_above_hull_meV_per_atom": 73, "magnetic_order": "none"}, "notes_on_the_results": {"notes": ["By Löwdin's projections in the DFT code, Au's d orbitals hold 9.75 electrons, and dxy + dx²−y² − (dxz + dyz)/2 − dz² is +0.03, with z along the axis of Vzz. These counts move charge from anions to cations, so they compare only between sites with like neighbours, and to about 0.03 electron. A positive imbalance makes Vzz more positive, but uneven p orbitals, which aren't counted, often outweigh it.", "The gradient at Au is less sure than the known error says. Those of linear gold(I) were 11 to 38% too small, and those of square-planar gold(III) up to 1.9 mm/s off, most of all where the measured one is near zero.", "Where the asymmetry is near 1, Vzz's sign and axis say little."]}, "run_times": {"this_property": ["r²SCAN+rVV10 single point with electric field gradients (12 atoms, 120 k-points): 15 s on 4 vCPUs (Intel Xeon).", "r²SCAN+rVV10 single point (12 atoms, 120 k-points): 41 s on 4 vCPUs (AMD EPYC).", "Together these used 3.7 vCPU-minutes."]}}